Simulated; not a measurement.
{"formula": "Sc3MgCu4", "space_group": "R-3m", "property": "Bader charges", "method": {"name": "r²SCAN, with Bader's analysis of the density", "program": "our DFT code", "known_error": "In our tests on over 100 crystals, our DFT code's and VASP's mean charges of an element differed by 0.01 e in the median, and by about 0.3 e at most, in perchlorates, where our DFT code's match a calculation with all the electrons."}, "notes": ["Sites are numbered by element in the order of the structure's list, and are given only where an element's atoms differ by 0.05 e or more.", "A Bader charge is not an oxidation state: in a salt it's usually smaller, and in an alloy it also counts how the atoms share the space.", "Our own script averages the atoms' charges, and gives any maximum of the density on a bond between two like atoms of a non-metal or metalloid to those atoms.", "Electrons between the atoms, as in an electride, count as an atom's unless the density has a maximum there."], "structure": {"cell": {"a": 4.531, "c": 22.306}, "sites": [["Sc", "3a", 0, 0, 0], ["Sc", "6c", 0, 0, 0.2474], ["Mg", "3b", 0, 0, 0.5], ["Cu", "6c", 0, 0, 0.1236], ["Cu", "6c", 0, 0, 0.3739]], "relaxed_in": "r²SCAN", "starting_structure": "a calculated one from the Alexandria database"}, "values": {"mean_charges_e": {"Sc": 1.5, "Mg": 1.53, "Cu": -1.51}, "charges_of_unlike_sites_e": {"Cu1": -1.61, "Cu2": -1.41}, "mean_basin_volumes_Å3": {"Sc": 11.4, "Mg": 6.1, "Cu": 22.9}}, "ground_state": {"method": "r²SCAN", "program": "our DFT code", "energy_above_hull_meV_per_atom": 8, "magnetic_order": "none"}, "run_times": {"this_property": ["Our DFT code, r²SCAN single point with Bader charges (8 atoms, 864 k-points): 26 s on 4 vCPUs (AMD EPYC)."]}}